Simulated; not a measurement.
{"material": "amorphous SiO₂/largely crystalline HfO₂ with an oxide layer of 75% Y and 25% Mo", "family": "dipole layers between amorphous silica and largely crystalline hafnia", "design": {"dopant": "Y", "codopant": "Mo", "share": 25}, "added_cations_1e14_per_cm2": {"Mo": 1.81, "Y": 5.44}, "method": "Learned potentials made this structure. NEP89 quenched the two films, and PET-MAD relaxed them, and then, with every mass set to 25 u, melted the middle of the stack at 5000 K, held it at 3200 K for 4.5 ps, cooled it to 1400 K in 9 ps and then to 100 K, and relaxed it. r²SCAN at 500 eV (PAW, Γ point, dipole correction) then relaxed it for up to 12 steps, towards 0.12 eV/Å. Atoms tagged 0 stayed where the potentials put them, and those tagged 2 moved as one body. The undoped stacks' and crystalline oxides' values were calculated beforehand in the DFT code, with the same PAW files. A threshold shift is the vacuum step of a blank, which is the same stack with a layer of HfO₂, less this stack's.", "check_against_measurements": "This method missed its check: for six elements, differences between mean shifts were 0.32 V off, where 0.25 was allowed and predicting no change gives 0.44. That supports a large change's direction, and not its size. The other quantities are unchecked. No measured shift was compared for Mo. Measured with Y alone, in other stacks: −0.14 V for 0.1 nm of its oxide, and −0.22 V for 0.7 nm (Zheng et al., IEEE Transactions on Electron Devices, 2022).", "limits": "There is no silicon channel, gate metal or fixed charge, and the layer was put at the interface by hand. The potentials have no explicit long-range electrostatics. PET-MAD's energies favour large dipoles more than r²SCAN's do, so it probably exaggerates differences between layers. The slab's free faces can set its gap. The melt's height is fixed by an assumed volume for each oxide, which the added thickness mostly repeats.", "note": "This is one small glass. Its step scatters from glass to glass by 0.6 to 1.2 V, depending on the layer, so only the mean of many is a prediction. A state's shares are as the DFT code divides it among the atoms, and another division would give other shares.", "zero_of_the_shifts": "The blank only adds HfO₂ to HfO₂, which should shift nothing, yet its vacuum step lies 0.26 ± 0.05 V from that of the stack with no layer, for an unknown cause. So the zero of these shifts is unsure by about that much, and those from the blank were mostly more negative than the measured ones.", "threshold_shift_of_all_cells_V": {"mean": -0.419, "standard_error": 0.08, "cells": 128, "mean_from_the_stack_with_no_layer": -0.154}, "r2SCAN": {"vacuum_step_hafnia_less_silica_eV": -1.096, "slab_gap_eV": 2.314, "highest_filled_state_shares": {"O": 0.95, "Si": 0.0, "Hf": 0.05, "Mo": 0.0, "Y": 0.0}, "lowest_empty_state_shares": {"O": 0.36, "Si": 0.0, "Hf": 0.03, "Mo": 0.6, "Y": 0.02}, "threshold_shift_V": -0.449, "largest_force_left_eV_per_angstrom": 1.035, "dopants": {"Mo": {"effective_coordination_number": 4.26, "oxygen_bond_angstrom": 1.816, "share_of_its_oxygens_on_Si": 0.11, "share_of_its_oxygens_on_Hf": 0.56}, "Y": {"effective_coordination_number": 6.06, "oxygen_bond_angstrom": 2.305, "share_of_its_oxygens_on_Si": 0.36, "share_of_its_oxygens_on_Hf": 0.64}}, "Si_O_Si_bridges": 43, "oxygens_on_one_Si": 11, "O_O_bonds": 0}, "structure_from_the_learned_potentials": {"cell_angstrom": [10.5, 10.5, 30.0], "elements": "O Si Si Si O O O Si O O O O O O O Si O O Si Si O O Si O O Si O O Si O Si O Si O Si O O O Si O O O O O Si Si O O O Si O O O O Si O O Si O O O O O Si O Si O Si Si Si O O O O O Hf O Hf O O Hf Hf Hf Hf Hf O O O Hf O O O O Hf O Hf O O O O O O O O O O O O O Hf O Hf Hf O Hf Hf O O O O Hf Hf O O O Hf O O Hf O Hf Hf Hf O O O Hf O O O O Hf O O O O O Mo O Y O O Y O Y O O O Y Mo O O O O O Y Y", "tags": "11101010011010101100010010001110100001111110111101101010100001010011101011112111111121212122222122121222122212212221111121112221112222112212212111111111111111111111111", "positions_angstrom": [[9.069, 9.062, 15.594], [6.063, 8.311, 10.368], [10.105, 9.388, 11.791], [6.634, 8.382, 7.629], [9.016, 1.229, 15.386], [3.826, 2.789, 8.944], [6.273, 9.258, 11.67], [9.465, 2.589, 8.397], [0.504, 2.255, 7.933], [6.879, 6.925, 10.497], [10.3, 6.76, 11.035], [0.215, 10.23, 7.89], [4.469, 7.898, 10.312], [9.564, 5.928, 6.209], [7.096, 2.408, 12.07], [0.152, 10.073, 6.255], [0.321, 2.34, 12.421], [6.034, 4.794, 11.74], [8.408, 1.641, 5.96], [4.251, 2.934, 7.404], [5.741, 6.997, 7.631], [2.647, 6.367, 11.792], [5.97, 5.375, 7.552], [7.142, 5.053, 6.488], [8.472, 4.949, 10.944], [5.689, 0.572, 6.222], [8.088, 7.968, 7.086], [10.138, 7.206, 8.52], [0.039, 1.651, 11.005], [2.601, 4.324, 13.324], [6.936, 5.306, 10.488], [8.391, 1.663, 7.595], [3.608, 3.745, 10.212], [6.766, 9.087, 9.071], [2.854, 0.858, 6.268], [1.548, 0.157, 5.596], [4.211, 0.313, 5.552], [1.266, 1.057, 10.125], [0.495, 7.536, 9.816], [9.704, 2.335, 18.795], [3.982, 5.319, 9.831], [8.75, 8.584, 12.088], [2.069, 3.966, 10.747], [4.683, 4.481, 7.105], [9.475, 5.73, 11.966], [3.335, 6.73, 10.337], [3.067, 8.784, 14.592], [9.5, 2.411, 10.01], [3.076, 2.492, 6.343], [8.142, 10.355, 15.357], [0.291, 4.927, 12.483], [6.43, 4.784, 8.988], [0.376, 9.038, 10.418], [9.149, 4.119, 8.0], [7.55, 6.561, 14.448], [2.651, 0.53, 7.878], [2.048, 7.21, 9.469], [9.586, 7.378, 6.986], [9.504, 0.503, 5.561], [8.792, 3.213, 5.561], [6.974, 1.133, 5.371], [4.429, 2.952, 11.351], [6.045, 9.573, 6.716], [5.755, 3.235, 12.267], [5.433, 1.809, 7.259], [8.686, 4.574, 6.506], [9.61, 0.422, 11.606], [7.39, 9.069, 12.827], [1.85, 4.937, 12.054], [1.196, 0.878, 8.512], [7.772, 10.419, 13.67], [10.424, 8.464, 6.089], [9.877, 3.513, 14.801], [3.259, 2.688, 18.702], [6.642, 5.134, 18.867], [8.597, 6.103, 19.168], [10.144, 1.196, 22.813], [4.71, 1.391, 19.288], [3.197, 0.242, 20.032], [8.476, 7.544, 20.931], [2.841, 3.94, 17.239], [9.412, 3.045, 16.662], [10.127, 8.784, 20.438], [6.807, 8.718, 20.451], [6.644, 4.975, 24.202], [2.566, 5.619, 15.937], [4.895, 8.927, 24.566], [10.436, 5.289, 19.564], [4.895, 7.559, 23.096], [3.28, 2.907, 15.558], [3.139, 3.725, 22.616], [6.643, 6.443, 22.807], [10.147, 3.724, 22.619], [10.143, 4.974, 24.205], [3.141, 1.196, 22.811], [8.112, 1.037, 19.269], [4.891, 3.678, 24.567], [1.396, 8.924, 24.568], [2.894, 5.736, 18.431], [10.142, 6.444, 22.812], [6.155, 10.336, 19.431], [1.396, 3.677, 24.579], [1.393, 0.866, 24.628], [8.393, 0.87, 24.627], [1.074, 10.317, 16.0], [8.39, 6.122, 24.626], [6.65, 3.722, 22.619], [4.894, 0.868, 24.62], [5.076, 2.55, 20.949], [4.894, 2.309, 23.095], [6.651, 8.972, 22.613], [10.01, 3.682, 20.523], [1.393, 7.558, 23.093], [1.392, 6.12, 24.626], [8.394, 7.561, 23.094], [10.205, 9.154, 17.264], [1.1, 2.466, 20.87], [8.518, 10.071, 20.562], [2.404, 0.854, 13.786], [6.593, 2.355, 18.849], [10.144, 10.221, 24.199], [3.172, 8.822, 20.428], [4.595, 0.661, 17.387], [8.821, 4.748, 17.552], [3.145, 6.444, 22.811], [6.646, 10.224, 24.198], [10.146, 8.973, 22.612], [8.26, 2.405, 20.926], [6.673, 3.736, 20.414], [8.767, 0.012, 17.723], [1.393, 2.311, 23.102], [8.396, 2.313, 23.1], [3.143, 10.22, 24.198], [8.399, 3.678, 24.577], [1.028, 3.004, 16.963], [9.699, 7.815, 18.666], [3.142, 4.973, 24.203], [6.647, 1.195, 22.808], [6.372, 5.455, 14.607], [4.895, 6.121, 24.629], [8.397, 8.927, 24.569], [6.863, 4.984, 16.792], [3.143, 8.972, 22.611], [0.575, 9.962, 19.068], [8.671, 6.129, 13.316], [3.581, 8.376, 18.472], [7.925, 6.612, 16.014], [1.772, 9.861, 14.41], [8.289, 4.906, 20.777], [1.402, 1.495, 19.017], [6.927, 7.826, 18.704], [1.433, 7.95, 20.918], [5.604, 9.106, 17.388], [4.933, 4.266, 16.706], [1.429, 2.859, 14.406], [0.591, 9.241, 13.091], [6.639, 10.452, 15.938], [7.346, 3.132, 16.174], [5.392, 2.034, 15.861], [2.953, 7.032, 17.208], [1.406, 7.868, 16.899], [5.302, 3.109, 13.817], [4.926, 7.998, 20.942], [4.557, 7.282, 16.371], [6.904, 7.954, 13.878], [8.742, 2.134, 13.356], [4.278, 4.975, 14.607]]}, "structure_after_r2SCAN": {"cell_angstrom": [10.5, 10.5, 30.0], "elements": "O Si Si Si O O O Si O O O O O O O Si O O Si Si O O Si O O Si O O Si O Si O Si O Si O O O Si O O O O O Si Si O O O Si O O O O Si O O Si O O O O O Si O Si O Si Si Si O O O O O Hf O Hf O O Hf Hf Hf Hf Hf O O O Hf O O O O Hf O Hf O O O O O O O O O O O O O Hf O Hf Hf O Hf Hf O O O O Hf Hf O O O Hf O O Hf O Hf Hf Hf O O O Hf O O O O Hf O O O O O Mo O Y O O Y O Y O O O Y Mo O O O O O Y Y", "tags": "11101010011010101100010010001110100001111110111101101010100001010011101011112111111121212122222122121222122212212221111121112221112222112212212111111111111111111111111", "positions_angstrom": [[9.177, 9.032, 15.191], [6.037, 8.302, 10.346], [10.071, 9.26, 11.828], [6.634, 8.382, 7.629], [8.692, 1.109, 15.512], [3.826, 2.789, 8.944], [6.191, 9.229, 11.654], [9.465, 2.589, 8.397], [0.504, 2.255, 7.933], [6.833, 6.901, 10.502], [10.361, 6.613, 11.009], [0.215, 10.23, 7.89], [4.447, 7.914, 10.231], [9.564, 5.928, 6.209], [7.051, 2.333, 11.978], [0.152, 10.073, 6.255], [0.19, 2.466, 12.35], [6.043, 4.743, 11.75], [8.408, 1.641, 5.96], [4.251, 2.934, 7.404], [5.741, 6.997, 7.631], [2.667, 6.402, 11.771], [5.97, 5.375, 7.552], [7.142, 5.053, 6.488], [8.481, 4.923, 10.947], [5.689, 0.572, 6.222], [8.088, 7.968, 7.086], [10.138, 7.206, 8.52], [0.012, 1.62, 11.009], [2.692, 4.241, 13.168], [6.934, 5.287, 10.502], [8.391, 1.663, 7.595], [3.591, 3.758, 10.2], [6.766, 9.087, 9.071], [2.854, 0.858, 6.268], [1.548, 0.157, 5.596], [4.211, 0.313, 5.552], [1.253, 1.046, 10.126], [0.505, 7.478, 9.818], [9.232, 1.662, 18.45], [4.008, 5.322, 9.834], [8.653, 8.511, 11.973], [2.03, 4.033, 10.663], [4.683, 4.481, 7.105], [9.492, 5.663, 11.999], [3.342, 6.735, 10.303], [2.647, 9.126, 14.96], [9.438, 2.3, 9.983], [3.076, 2.492, 6.343], [7.953, 10.162, 15.492], [0.373, 4.976, 12.629], [6.43, 4.784, 8.988], [0.369, 8.955, 10.454], [9.149, 4.119, 8.0], [7.541, 6.518, 14.456], [2.651, 0.53, 7.878], [2.043, 7.156, 9.43], [9.586, 7.378, 6.986], [9.504, 0.503, 5.561], [8.792, 3.213, 5.561], [6.974, 1.133, 5.371], [4.392, 2.944, 11.333], [6.045, 9.573, 6.716], [5.733, 3.174, 12.237], [5.433, 1.809, 7.259], [8.686, 4.574, 6.506], [9.693, 0.344, 11.697], [7.326, 9.006, 12.786], [1.891, 4.969, 12.007], [1.196, 0.878, 8.512], [7.684, 10.333, 13.633], [10.424, 8.464, 6.089], [9.517, 3.401, 14.681], [2.823, 2.124, 18.527], [6.484, 4.564, 18.896], [8.513, 5.316, 19.297], [9.697, 0.405, 22.601], [4.227, 0.774, 19.131], [2.728, -0.457, 19.748], [7.97, 6.843, 20.712], [2.597, 3.546, 17.191], [9.126, 2.856, 16.542], [9.631, 8.188, 20.293], [6.27, 7.971, 20.085], [6.197, 4.184, 23.99], [2.089, 5.109, 15.679], [4.448, 8.136, 24.354], [10.239, 4.387, 19.533], [4.448, 6.768, 22.884], [3.153, 2.685, 15.457], [2.692, 2.934, 22.404], [6.196, 5.652, 22.595], [9.7, 2.933, 22.407], [9.696, 4.182, 23.993], [2.694, 0.404, 22.599], [7.638, 0.354, 18.969], [4.444, 2.887, 24.355], [0.949, 8.133, 24.356], [2.397, 5.401, 18.166], [9.696, 5.652, 22.6], [5.62, 9.694, 19.194], [0.948, 2.886, 24.367], [0.946, 0.075, 24.416], [7.946, 0.079, 24.415], [0.558, 10.029, 16.55], [7.943, 5.331, 24.414], [6.204, 2.931, 22.407], [4.448, 0.077, 24.408], [4.671, 1.879, 20.749], [4.447, 1.518, 22.883], [6.204, 8.181, 22.401], [9.661, 2.734, 20.361], [0.946, 6.767, 22.881], [0.945, 5.329, 24.414], [7.947, 6.77, 22.882], [9.681, 8.396, 17.112], [0.689, 1.528, 20.606], [7.931, 9.346, 20.246], [1.221, 0.909, 14.265], [6.169, 1.721, 18.634], [9.696, 9.43, 23.987], [2.71, 8.129, 20.196], [4.219, 0.285, 17.152], [8.621, 4.591, 17.409], [2.698, 5.653, 22.599], [6.199, 9.433, 23.986], [9.699, 8.182, 22.4], [7.835, 1.565, 20.686], [6.326, 3.043, 20.271], [8.073, -0.792, 17.314], [0.946, 1.52, 22.89], [7.948, 1.522, 22.888], [2.696, 9.429, 23.986], [7.952, 2.887, 24.365], [0.735, 2.751, 16.795], [9.377, 7.072, 18.609], [2.695, 4.182, 23.991], [6.2, 0.404, 22.596], [6.289, 5.481, 14.728], [4.448, 5.33, 24.417], [7.95, 8.136, 24.357], [6.65, 4.959, 16.818], [2.696, 8.181, 22.399], [-0.15, 9.394, 18.896], [8.654, 6.053, 13.326], [3.002, 7.909, 18.128], [8.042, 6.656, 15.99], [1.063, 9.756, 14.794], [8.028, 4.043, 20.787], [0.984, 0.775, 18.51], [6.251, 7.268, 18.262], [0.967, 7.309, 20.682], [5.102, 8.798, 16.994], [4.689, 4.188, 16.738], [1.142, 3.199, 14.373], [0.482, 8.919, 13.132], [6.326, 10.189, 15.675], [7.041, 3.076, 16.227], [5.239, 1.833, 15.822], [2.431, 6.624, 16.843], [0.86, 7.411, 16.347], [5.336, 3.021, 13.805], [4.436, 7.243, 20.682], [3.984, 6.935, 15.948], [6.84, 7.844, 13.799], [8.62, 1.879, 13.296], [4.184, 4.793, 14.626]]}, "run_times": ["melt and quench of 2 cells with the learned potential PET-MAD, 64 runs (167 atoms): 3,238 to 5,527 s each on 4 vCPUs (AMD EPYC, Intel Xeon).", "r²SCAN relaxation, 128 runs (167 atoms): 131 to 953 s each on 16 vCPUs (AMD EPYC, Intel Xeon).", "HSE06 single point, 4 runs (167 atoms): 482 to 805 s each on 16 vCPUs (AMD EPYC, Intel Xeon)."]}